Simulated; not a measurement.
{"material": "amorphous B₄₆N₂₉C₂₅ at 2.186 g/cm³", "family": "covalent amorphous films", "design": {"base": "B", "second": "C", "second_percent": 25, "third": "N", "third_percent": 29, "fourth": null, "fourth_percent": 0, "packing": 65}, "nominal_atomic_percent": {"B": 46.0, "C": 25.0, "N": 29.0}, "method": "One cell of this glass, which learned potentials quenched from the melt and DFT then relaxed. One cell's values scatter about the glass's. Springs hindered gas molecules from forming while it was hot, and where there is Si they also hinder any O from bonding to C or H. The density is an input. So fast a quench leaves far more dangling bonds than a real film has, and the composition may really crystallise or unmix. VASP then calculated the cells in r²SCAN+rVV10 at one k-point, without spin. A cell counts as relaxed if no force is over 0.15 eV/Å. A learned potential proposes how the ions follow a strain or a field, and directions in which it slides are pinned. That can leave one cell's modulus a fifth too high. The moduli are Voigt's averages, an upper bound. Neighbours are counted within 0.4 Å of the sum of their covalent radii but not across four-membered rings, and their means are over the atoms other than hydrogen. The mean bond length averages each kind of bond's median, and leaves out bonds to hydrogen. The formation energy is from the elements' crystals and molecules, whose runs had their own cutoff and k-meshes, with no correction. The electrons' responses are plain r²SCAN's. The spectrum is of independent electrons on a finer mesh, with the empty bands raised by HSE06's shift. The index is at 633 nm, from ε∞ in a finite field, with that spectrum's dispersion. A defect's absorption can pull a cell's index below √ε∞.", "check_against_measurements": {"summary": "Against measurements on deposited films, at their measured densities, this method's mean error, and its root-mean-square error in a change, were: Young's modulus 15% high and 31% (9 cases, and 4 with no value); index 31% high and 76% (10 cases, and 7 with no value); dielectric constant κ 4% low and 23% (13 cases, and 1 with no value). Over amorphous materials of all sorts, they were 1% high and 2% for 50 bond lengths, and 1% high and 13% for 53 coordination numbers. The index did no better than predicting no change. No formation energy or thermal conductivity was compared.", "properties": {"Young's modulus": {"bar": "missed, with an error in a change of 31%, against a bar of 22% and 143% for predicting no change", "least_change_taken_as_resolved": "37%"}, "dielectric constant κ": {"bar": "missed, with an error in a change of 23%, against a bar of 15% and 40% for predicting no change", "least_change_taken_as_resolved": "27%"}, "mean bond length": {"bar": "missed, with an error in a change of 2.7% among films, against a bar of 2% and 22% for predicting no change", "least_change_taken_as_resolved": "4%"}, "mean coordination number": {"bar": "missed, with an error in a change of 13% (15% among films), against a bar of 10% and 69% for predicting no change", "least_change_taken_as_resolved": "17%"}}, "failed": {"refractive index": "an error in a change of 76%, against a bar of 3.5% and 18% for predicting no change"}}, "atoms_in_the_cell": {"B": 45, "C": 25, "N": 29}, "density_g_per_cm3": 2.186, "youngs_modulus_gpa": 213.465, "mean_coordination": 3.172, "mean_bond_length_angstrom": 1.499, "formation_energy_ev_per_atom": -0.373, "pressure_gpa": 1.882, "bulk_modulus_gpa": 153.163, "shear_modulus_gpa": 84.193, "hse06_gap_between_levels_at_gamma_ev": 1.528, "failures": ["It gave no response to a field. Its ε∞ was very uneven or far too large, as a level in the gap can make it, and is left out."], "structure_from_the_learned_potential": {"cubic_cell_side_angstrom": 9.677, "positions_angstrom": {"B": [[4.589, 7.511, 2.479], [2.329, 3.469, 5.626], [1.164, 9.422, 7.086], [9.516, 3.668, 0.924], [3.459, 8.877, 7.655], [1.106, 1.232, 5.163], [2.946, 0.804, 8.956], [5.564, 6.559, 6.653], [7.163, 7.504, 8.538], [8.293, 7.54, 3.215], [5.686, 4.293, 0.451], [7.052, 0.818, 1.656], [4.46, 2.807, 8.686], [2.039, 4.892, 0.245], [1.391, 4.893, 2.58], [0.536, 7.419, 6.983], [0.738, 8.807, 2.101], [1.681, 5.327, 7.704], [3.108, 7.274, 7.297], [4.661, 2.075, 3.841], [4.129, 5.174, 5.27], [8.806, 7.245, 0.885], [4.718, 2.955, 6.314], [5.353, 9.045, 0.159], [3.217, 6.379, 1.833], [0.104, 3.033, 3.647], [9.415, 8.547, 9.164], [5.868, 8.792, 6.578], [9.64, 3.943, 5.129], [6.224, 8.402, 4.101], [2.451, 0.764, 0.876], [4.171, 5.494, 8.457], [7.377, 5.438, 2.169], [8.984, 0.625, 3.519], [4.574, 0.424, 4.998], [2.903, 0.823, 2.733], [0.17, 8.537, 4.933], [6.445, 5.949, 4.397], [2.16, 3.458, 8.643], [4.297, 2.607, 1.557], [2.908, 1.555, 6.908], [5.215, 6.812, 0.215], [6.408, 3.615, 2.803], [6.79, 3.207, 7.587], [7.898, 7.394, 5.808]], "C": [[7.47, 3.062, 6.182], [5.896, 9.432, 1.639], [7.248, 2.473, 3.624], [7.685, 1.338, 2.994], [9.069, 3.804, 7.67], [7.952, 3.611, 8.569], [1.33, 4.404, 4.959], [6.854, 2.519, 5.082], [5.44, 2.207, 5.179], [7.781, 0.892, 0.348], [4.422, 0.057, 8.789], [8.607, 0.216, 9.424], [8.075, 3.751, 0.302], [3.189, 5.802, 4.204], [4.932, 0.091, 7.371], [9.373, 8.711, 3.43], [8.76, 3.617, 6.272], [5.683, 8.57, 2.685], [4.34, 1.004, 6.398], [7.019, 4.196, 1.239], [0.928, 3.942, 9.571], [0.677, 4.203, 8.112], [0.303, 3.815, 2.374], [1.944, 5.218, 3.984], [6.814, 7.528, 6.967]], "N": [[0.263, 1.594, 4.047], [8.411, 7.29, 9.179], [1.784, 6.618, 7.121], [3.789, 0.911, 3.836], [4.291, 6.421, 7.396], [5.588, 9.033, 5.163], [0.248, 8.138, 0.935], [4.829, 3.11, 0.327], [0.952, 9.529, 5.645], [1.908, 9.656, 2.032], [9.328, 7.415, 5.807], [7.287, 7.298, 4.387], [3.674, 3.936, 5.883], [4.144, 7.214, 1.101], [6.028, 7.812, 9.399], [5.502, 5.774, 5.468], [5.36, 3.107, 7.619], [2.239, 5.434, 1.507], [0.438, 8.52, 7.87], [3.659, 6.622, 3.179], [5.241, 5.425, 9.411], [6.625, 5.089, 3.329], [8.17, 6.67, 2.083], [4.993, 2.949, 2.764], [3.075, 2.355, 8.34], [3.145, 1.776, 1.66], [2.369, 0.313, 7.61], [2.827, 4.945, 8.648], [1.974, 2.114, 5.909]]}}, "structure_relaxed_by_dft": {"cubic_cell_side_angstrom": 9.677, "positions_angstrom": {"B": [[4.579, 7.6, 2.509], [2.394, 3.39, 5.59], [0.976, 9.383, 7.154], [9.522, 3.715, 0.951], [3.15, 8.995, 7.046], [1.07, 1.22, 5.208], [2.916, 0.705, 9.025], [5.531, 6.621, 6.662], [7.204, 7.479, 8.571], [8.29, 7.546, 3.236], [5.665, 4.322, 0.38], [7.148, 0.835, 1.614], [4.444, 2.795, 8.646], [2.102, 4.838, 0.277], [1.417, 4.921, 2.599], [0.458, 7.298, 6.94], [0.755, 8.782, 2.151], [1.69, 5.272, 7.725], [2.989, 7.274, 7.056], [4.769, 2.098, 3.797], [4.106, 5.227, 5.272], [8.842, 7.174, 0.94], [4.849, 3.055, 6.23], [5.431, 9.087, 0.205], [3.275, 6.358, 1.864], [0.238, 3.022, 3.633], [9.439, 8.419, 9.201], [5.916, 8.758, 6.641], [0.062, 3.984, 5.197], [6.263, 8.473, 4.131], [2.454, 0.734, 0.956], [4.138, 5.569, 8.422], [7.346, 5.461, 2.17], [8.985, 0.646, 3.501], [4.477, 0.306, 5.086], [2.948, 0.839, 2.798], [0.13, 8.532, 4.923], [6.4, 5.978, 4.386], [2.145, 3.404, 8.672], [4.288, 2.624, 1.52], [2.782, 1.461, 7.014], [5.253, 6.84, 0.194], [6.407, 3.652, 2.73], [6.793, 3.237, 7.567], [7.883, 7.368, 5.79]], "C": [[7.515, 3.191, 6.147], [5.954, 9.465, 1.648], [7.323, 2.57, 3.51], [7.753, 1.398, 2.934], [9.086, 3.81, 7.718], [7.955, 3.595, 8.591], [1.414, 4.337, 4.902], [6.933, 2.69, 4.956], [5.589, 2.427, 5.063], [7.83, 0.867, 0.277], [4.455, 0.064, 8.839], [8.672, 0.11, 9.462], [8.077, 3.8, 0.319], [3.148, 5.916, 4.251], [4.844, 9.606, 7.501], [9.348, 8.73, 3.432], [8.777, 3.691, 6.295], [5.703, 8.653, 2.721], [4.006, 0.602, 6.484], [6.989, 4.248, 1.193], [0.956, 3.91, 9.613], [0.684, 4.162, 8.146], [0.309, 3.868, 2.409], [1.941, 5.294, 3.998], [6.86, 7.514, 6.991]], "N": [[0.284, 1.612, 4.055], [8.428, 7.173, 9.236], [1.718, 6.518, 7.067], [3.907, 0.915, 3.872], [4.214, 6.538, 7.375], [5.644, 9.076, 5.239], [0.307, 8.057, 0.98], [4.804, 3.138, 0.276], [0.845, 9.533, 5.7], [1.931, 9.645, 2.119], [9.313, 7.354, 5.733], [7.261, 7.324, 4.382], [3.715, 3.932, 5.832], [4.216, 7.184, 1.142], [6.076, 7.853, 9.423], [5.472, 5.826, 5.477], [5.372, 3.047, 7.576], [2.332, 5.365, 1.539], [0.333, 8.372, 7.848], [3.624, 6.74, 3.218], [5.248, 5.469, 9.328], [6.567, 5.116, 3.318], [8.189, 6.646, 2.13], [5.009, 2.976, 2.697], [3.063, 2.316, 8.349], [3.148, 1.772, 1.693], [2.144, 0.282, 7.756], [2.83, 4.95, 8.657], [1.951, 2.083, 5.956]]}}, "run_times": ["melt and quenches on learned NEPs in LAMMPS, and an anneal on PET-MAD-S 1.6, 6 runs (99 to 101 atoms): 6,233 to 6,717 s each on 4 vCPUs (AMD EPYC).", "r²SCAN+rVV10 relaxation in VASP, 6 runs (99 to 101 atoms): 262 to 719 s each on 16 vCPUs (AMD EPYC).", "r²SCAN response to a field in VASP, 4 runs (99 to 101 atoms): 572 to 2,295 s each on 16 vCPUs (AMD EPYC, Intel Xeon).", "r²SCAN+rVV10 force constants in VASP, with no result: 370 s on 16 vCPUs (AMD EPYC).", "r²SCAN+rVV10 elastic constants in VASP, 6 runs (99 to 101 atoms): 378 to 636 s each on 16 vCPUs (AMD EPYC, Intel Xeon).", "HSE06 levels in VASP, 4 runs (99 to 101 atoms): 39 to 105 s each on 16 vCPUs (AMD EPYC, Intel Xeon).", "r²SCAN optical spectrum in VASP, 4 runs (99 to 101 atoms): 293 to 513 s each on 16 vCPUs (AMD EPYC).", "r²SCAN+rVV10 force constants in VASP, 3 runs (99 to 101 atoms): 329 to 702 s each on 16 vCPUs (AMD EPYC, Intel Xeon).", "a step, with no result: 6,625 s on 16 vCPUs (AMD EPYC)."]}